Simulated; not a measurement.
{"formula": "La2CuZnAs2O2", "space_group": "P-4m2", "property": "phonon spectrum", "method": {"name": "harmonic phonons by finite displacements in r²SCAN", "program": "The DFT code for the forces and phonopy 4.13 for the interpolation, with our own scripts for the force constants and sums", "known_error": "In our tests on crystals that r²SCAN makes metals without moments, the entropy at 298 K was typically 2% from the measured one and at worst 13% too low (13 crystals), the highest optical frequency at Γ, without any longitudinal shift, typically 4% and at worst 14% (14), and the zone's boundary wasn't tested."}, "notes": ["The force constants are from frozen waves at 6 distinct wavevectors, on a superlattice that is at least 8 Å across.", "The electrons are smeared by 0.15 eV, which weakens any anomaly that comes from the Fermi surface.", "The sums over the modes are given whether or not the crystal survives to each temperature, and leave out anharmonicity, thermal expansion and the electrons' part.", "The k-points can move a metal's low modes far: in our tests a denser mesh raised one by half in one metal, and made a large imaginary one real in another.", "An instability that the Fermi surface causes between the calculated wavevectors could be missed, as could a weak one to a uniform strain.", "The Debye temperature is that of a Debye spectrum with the same mean frequency, and can lie far from the usual one, which rests on the sound waves.", "Wavevectors q are in the reciprocal axes of the conventional cell.", "The remaining notes are on the crystal's structure and ground state.", "r²SCAN binds monovalent Cu in oxides too weakly against divalent Cu and the metal, by about 0.1 eV for each Cu atom in our test against measurement. So it makes Cu₂O unstable against CuO and Cu, though the real one is stable."], "caution": "Some of these results are doubtful; see the notes after them.", "values": {"has_imaginary_modes": false, "highest_frequency_cm-1": 528, "optical_frequencies_at_gamma_cm-1": [65, 65, 80, 82, 82, 120, 120, 130, 150, 150, 177, 191, 191, 202, 203, 298, 309, 309, 428, 441, 441], "frequencies_at_zone_boundary_cm-1": {"Z": [38, 38, 47, 47, 52, 66, 86, 86, 120, 120, 130, 150, 150, 172, 191, 191, 194, 212, 297, 309, 309, 428, 441, 441], "R": [67, 71, 73, 78, 89, 89, 101, 102, 109, 112, 160, 162, 186, 186, 187, 189, 200, 204, 323, 324, 378, 378, 463, 464], "X": [67, 70, 71, 74, 94, 96, 102, 102, 109, 111, 160, 161, 181, 187, 187, 189, 202, 204, 324, 325, 378, 379, 463, 463], "M": [82, 84, 97, 97, 113, 113, 120, 121, 124, 124, 158, 163, 178, 195, 205, 205, 206, 206, 284, 284, 288, 289, 528, 528], "A": [83, 85, 96, 96, 113, 113, 120, 121, 123, 123, 158, 163, 178, 196, 205, 205, 206, 206, 284, 284, 288, 290, 528, 528]}, "dispersion_cm-1": {"(ζ, 0, 0)": {"ζ = 0": [0, 0, 0, 65, 65, 80, 82, 82, 120, 120, 130, 150, 150, 177, 191, 191, 202, 203, 299, 309, 309, 429, 441, 441], "ζ = 1/8*": [10, 27, 48, 68, 72, 74, 81, 89, 119, 125, 136, 152, 154, 177, 190, 191, 200, 203, 291, 314, 336, 415, 436, 451], "ζ = 1/4*": [36, 48, 67, 72, 77, 80, 98, 100, 116, 117, 155, 157, 162, 179, 187, 189, 200, 203, 290, 330, 385, 389, 423, 465], "ζ = 3/8*": [61, 64, 70, 75, 76, 91, 107, 110, 111, 113, 159, 159, 179, 183, 186, 188, 201, 204, 301, 352, 357, 403, 432, 472], "ζ = 1/2": [67, 70, 71, 74, 94, 96, 102, 102, 109, 111, 160, 161, 181, 187, 187, 189, 202, 204, 324, 325, 378, 379, 463, 463]}, "(ζ, ζ, 0)": {"ζ = 0": [0, 0, 0, 65, 65, 80, 82, 82, 120, 120, 130, 150, 150, 177, 191, 191, 202, 203, 299, 309, 309, 429, 441, 441], "ζ = 1/8*": [10, 40, 58, 67, 70, 86, 88, 89, 122, 132, 136, 153, 155, 177, 189, 193, 199, 203, 280, 328, 353, 407, 425, 462], "ζ = 1/4*": [43, 68, 73, 80, 81, 94, 100, 112, 126, 144, 157, 159, 169, 180, 181, 195, 200, 204, 267, 336, 363, 379, 439, 496], "ζ = 3/8*": [77, 82, 86, 93, 97, 107, 109, 111, 128, 142, 159, 162, 178, 195, 195, 196, 204, 205, 267, 313, 317, 318, 505, 520], "ζ = 1/2": [82, 84, 97, 97, 113, 113, 120, 121, 124, 124, 158, 163, 178, 195, 205, 205, 206, 206, 284, 284, 288, 289, 528, 528]}, "(0, 0, ζ)": {"ζ = 0": [0, 0, 0, 65, 65, 80, 82, 82, 120, 120, 130, 150, 150, 177, 191, 191, 202, 203, 299, 309, 309, 429, 441, 441], "ζ = 1/8*": [11, 11, 16, 63, 63, 79, 83, 83, 120, 120, 130, 150, 150, 177, 191, 191, 199, 206, 298, 309, 309, 428, 441, 441], "ζ = 1/4*": [22, 22, 32, 58, 58, 76, 84, 84, 120, 120, 130, 150, 150, 175, 191, 191, 196, 209, 298, 309, 309, 428, 441, 441], "ζ = 3/8*": [32, 32, 45, 52, 52, 71, 85, 85, 120, 120, 130, 150, 150, 173, 191, 191, 194, 211, 297, 309, 309, 428, 441, 441], "ζ = 1/2": [38, 38, 47, 47, 52, 66, 86, 86, 120, 120, 130, 150, 150, 172, 191, 191, 194, 212, 297, 309, 309, 428, 441, 441]}}, "density_of_states": {"bin_width_cm-1": 40, "percent_of_modes": [2, 13, 21, 13, 20, 6, 2, 5, 6, 3, 3, 3, 3, 0]}, "mean_frequency_cm-1": 193, "mean_frequency_by_element_cm-1": {"La": 132, "Cu": 110, "Zn": 133, "As": 148, "O": 371}, "debye_temperature_of_the_mean_frequency_K": 370, "widest_gap_cm-1": 53, "branch_groups": [{"branches": 18, "range_cm-1": [0, 212], "kinetic_energy_percent": {"As": 33, "La": 32, "Cu": 17, "Zn": 17}}, {"branches": 6, "range_cm-1": [265, 528], "kinetic_energy_percent": {"O": 97}}], "zero_point_energy_meV_per_atom": 35.9, "vibrational_free_energy_meV_per_atom": {"50 K": 35, "100 K": 31, "200 K": 12, "298 K": -17, "600 K": -149, "1000 K": -382}, "vibrational_entropy_J_per_K_mol_atoms": {"50 K": 4.0, "100 K": 11.7, "200 K": 24.2, "298 K": 32.9, "600 K": 49.4, "1000 K": 62.0}, "isochoric_heat_capacity_J_per_K_mol_atoms": {"50 K": 7.4, "100 K": 14.8, "200 K": 20.7, "298 K": 22.7, "600 K": 24.3, "1000 K": 24.7}, "isochoric_specific_heat_at_298_K_J_per_g_K": 0.309, "mean_on_site_force_constant_N_per_m": {"La": 174, "Cu": 51, "Zn": 79, "As": 109, "O": 137}, "rms_displacement_along_one_axis_at_298_K_Å": null, "rms_displacement_along_one_axis_at_0_K_Å": null, "rms_displacement_by_axis_at_298_K_Å": null}, "structure": {"cell": {"a": 4.04, "c": 9.112}, "sites": [["La", "2g", 0, 0.5, 0.364], ["Cu", "1a", 0, 0, 0], ["Zn", "1b", 0.5, 0.5, 0], ["As", "2g", 0, 0.5, 0.8365], ["O", "1c", 0.5, 0.5, 0.5], ["O", "1d", 0, 0, 0.5]], "relaxed_in": "r²SCAN", "starting_structure": "a calculated one from the Open Quantum Materials Database"}, "ground_state": {"method": "r²SCAN", "program": "dft", "energy_above_hull_meV_per_atom": 11, "magnetic_order": "none"}, "notes_on_the_results": {"notes": ["No mode is imaginary at the wavevectors that were calculated. Between them the interpolation dips to 9i cm⁻¹ in a few modes, which is probably its own error. Calculated directly at q = (1/6, 1/6, 1/2), where it gave 9i, the lowest mode is 40 cm⁻¹.", "The zone's boundary is listed only where a wave doubles the cell. The softest mode there has 83% of its kinetic energy on La, and moves the atoms mostly perpendicular to c.", "The displacements are unsettled and may be far off, and the sums at 50 to 200 K are less sure than the rest, since they rest on the longest waves, which the interpolation makes too soft.", "The dispersion's lines are in the reciprocal axes of the conventional cell, and run from Γ up to the wave that doubles the primitive cell. A point with * is interpolated, which is least sure for the lowest branches, and can make a real mode imaginary. On a superlattice under 10 Å across, a low mode with * can be off by half or more, as one was in our test of HfVGe. Here the interpolation may well make the lowest modes too soft."]}, "run_times": {"this_property": ["r²SCAN single point (8 atoms, 576 k-points): 30 s on 4 vCPUs (AMD EPYC).", "r²SCAN single point, 45 runs: from 22 s (8 atoms, 576 k-points) to 2.9 min (48 atoms, 96 k-points) on 16 vCPUs (AMD EPYC), summing to 45 min.", "phonopy, phonon spectrum and thermal properties from given force constants (8 atoms): 1 s on 4 vCPUs (AMD EPYC).", "phonopy, phonon density of states from given force constants (8 atoms): 1 s on 4 vCPUs (AMD EPYC).", "phonopy, phonon dispersion from given force constants (8 atoms): 1 s on 4 vCPUs (AMD EPYC).", "Together these used 12 vCPU-hours."]}}